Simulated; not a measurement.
{"formula": "MgTiO3", "space_group": "P-1", "property": "orbital make-up of the electronic states", "method": {"name": "r²SCAN, with Löwdin's projections of the states", "program": "our DFT code", "known_error": "In our tests on 61 crystals, our DFT code and VASP agreed within 0.05 eV on a centre and 1 point on a share nine times in ten, but another choice of orbitals often changes a share by 10 to 60% of itself, and typically moves a centre by 0.1 eV, or by 0.3 for an early metal's d and 0.7 for a metal's p."}, "notes": ["Our DFT code projects the states on free atoms' orbitals, made orthogonal by Löwdin's method, and our own script averages over energy, so counts and shares are approximate.", "A shell's centre is the mean energy of the middle 80% of its filled states, over all its element's atoms, and its marks are the means around their 10% and 90% points. Its count includes its share of the bonds, so a formally empty shell has one too.", "What a shell has below the lowest energy that is counted, as in the 2s bands of N, O and F, is left out, so its count can be short.", "Energies are from the valence-band top, and states are counted down to −12 eV. A shell may have gaps between its marks, so its centre is a mean and needn't be a level. Weight in a distant band can pull a mark far out, and the centre too.", "The shares of the highest filled and the lowest empty state are means over any states that are degenerate with them. Those within 0.3 eV can differ, since a flatter band nearby can outweigh that state.", "The rest of the states lies in shells that aren't named, such as most elements' outer s, or in no orbital, as between the atoms. Most metals' empty p shells aren't projected on, so their neighbours' counts and shares take in part of that weight.", "The remaining notes are on the crystal's structure and ground state.", "In a wide-gap oxide of Ti, V, Nb, Ta, Mo or W, the gap in r²SCAN is typically 0 to 15% below the measured edge of absorption, by our tests."], "caution": "The crystal's structure or ground state is in some doubt; see the notes after the results.", "structure": {"cell": {"a": 5.421, "b": 5.466, "c": 5.714, "alpha": 64.89, "beta": 70.92, "gamma": 71.89}, "sites": [["Mg", "2i", 0.0772, 0.451, 0.2457], ["Ti", "2i", 0.4127, 0.7496, 0.5756], ["O", "2i", 0.1643, 0.6852, 0.8716], ["O", "2i", 0.267, 0.5415, 0.4539], ["O", "2i", 0.3466, 0.1049, 0.3417]], "relaxed_in": "r²SCAN", "starting_structure": "a calculated one from the Alexandria database"}, "values": {"filled_shells": {"Ti 3d": {"electrons_per_atom": 2.0, "centre_eV": -2.55, "lower_mark_eV": -3.7, "upper_mark_eV": -1.2}, "O 2p": {"electrons_per_atom": 5.1, "centre_eV": -1.81, "lower_mark_eV": -3.4, "upper_mark_eV": -0.4}}, "shares_within_0.3_eV_of_the_valence_band_top_percent": {"O 2p": 97, "Ti 3d": 2, "the rest": 2}, "shares_within_0.3_eV_of_the_conduction_band_bottom_percent": {"Ti 3d": 83, "O 2p": 13, "the rest": 4}, "shares_of_the_highest_filled_state_percent": {"O 2p": 98, "Ti 3d": 1, "the rest": 1}, "shares_of_the_lowest_empty_state_percent": {"Ti 3d": 84, "O 2p": 11, "the rest": 5}}, "ground_state": {"method": "r²SCAN", "program": "our DFT code", "energy_above_hull_meV_per_atom": 134, "magnetic_order": "none"}, "notes_on_the_results": {"notes": ["The remaining notes are on the crystal's structure and ground state.", "The crystal lies 134 meV per atom above another structure of this formula, a measured one (COD 9003758) in space group R-3."]}, "run_times": {"this_property": ["Our DFT code, r²SCAN single point with density of states (10 atoms, 5×5×5 k-mesh, 1,452-point k-mesh for the density of states): 27 s on 16 vCPUs (AMD EPYC)."]}}